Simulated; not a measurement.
{"formula": "Sn2P2Se6", "space_group": "P2_1/c", "property": "relaxed structure and ground state", "method": {"name": "PBE0", "program": "dft", "in_general": "The crystal is relaxed with density functional theory in a plane-wave PAW code, using PBE0, a hybrid functional with a quarter of exact exchange, with spin. DFT starts from a learned potential's guess (PET-MAD or PET-OMat) where that lies near the starting structure, and from the starting structure too where the guess goes far. A few collinear magnetic orders are tried wherever a moment survives, and the relaxation keeps the starting symmetry unless such an order lowers it. All this is at 0 K, for perfectly ordered crystals, without zero-point energy, spin–orbit coupling, a Hubbard U or long-range dispersion forces. Here r²SCAN relaxes each crystal first and searches its magnetic orders. PBE0 then relaxes it again on a coarser k-mesh, and its energy is corrected to the usual mesh by the change that r²SCAN shows between the two. In HSE06, where we tested it, that leaves an error of about 2 meV per atom in an insulator, and up to 20 in a metal. Where both functionals give a crystal no moments and a gap of over 0.15 eV, and r²SCAN shows that the coarser mesh displaces its structure, that is corrected in the same way.", "caveats": ["Here k is in the reciprocal axes of the conventional cell. PBE0 is meant for wide gaps. In our tests, those that it put under 5 eV were 0.5 eV too wide on average, though ZnO's and AgCl's were a little too narrow."]}, "notes": ["Its formula, as written here, counts as 2 formula units."], "caution": "Some of these results are doubtful; see the notes after them.", "values": {"volume_Å3_per_atom": 27.04, "density_g_per_cm3": 4.75, "formation_energy_eV_per_atom": -0.28, "band_gap_eV": 2.58, "least_direct_gap_eV": 2.76, "magnetic_order": "none"}, "structure": {"cell": {"a": 6.868, "b": 7.967, "c": 11.973, "beta": 124.36}, "sites": [["Sn", "4e", 0.2443, 0.1382, 0.2875], ["P", "4e", 0.1219, 0.5998, 0.0692], ["Se", "4e", 0.1016, 0.1993, 0.9395], ["Se", "4e", 0.2953, 0.6889, 0.9715], ["Se", "4e", 0.3687, 0.0118, 0.7672]], "relaxed_in": "PBE0", "starting_structure": "a measured one from the Crystallography Open Database", "before_relaxation": {"space_group": "P2_1/c", "cell": {"a": 6.81, "b": 7.679, "c": 11.706, "beta": 124.47}, "sites": [["Sn", "4e", 0.2158, 0.1251, 0.254], ["P", "4e", 0.1249, 0.6062, 0.0649], ["Se", "4e", 0.1083, 0.1916, 0.944], ["Se", "4e", 0.2862, 0.6979, 0.9585], ["Se", "4e", 0.3787, 0.0075, 0.7693]]}}, "measured": ["Measured at an unlisted temperature: a = 6.810 Å, b = 7.679 Å, c = 11.706 Å and β = 124.47° (Soviet Physics, Crystallography 33, 761, 1988; COD 1540830). The relaxed volume is 7.2% larger. In the measured cell, the relaxed fractional coordinates put the farthest atom 0.34 Å from its measured place."], "notes_on_the_results": {"notes": ["Relaxed Sn₂P₂Se₆ (its formula unit is taken as SnPSe₃): space group P2_1/c, 20 atoms in the primitive cell, 27.04 Å³ per atom, 4.75 g/cm³", "Neighbours: Sn has 5 Se at 2.82 to 3.30 Å [2 more Se at 3.50 to 3.60 Å]. P has 3 Se (2 at 2.18 and 1 at 2.21 Å) and 1 P at 2.22 Å. Se1 has 1 P at 2.18 Å and 1 Sn at 2.82 Å (P–Se–Sn 97°). Se2 has 1 P at 2.21 Å and 2 Sn at 2.86 and 3.30 Å. Se3 has 1 P at 2.18 Å and 2 Sn at 2.97 and 3.30 Å. The shortest Sn–P distance is 3.68 Å.", "DFT ends in this structure from the starting structure. From a learned potential's guess it ends in another form, which isn't clearly lower. The other start was tried in r²SCAN alone.", "Formation energy: −0.280 eV per atom, from grey Sn (space group Fd-3m), black P (space group Cmce; measured enthalpies usually start from red P or else from white P, which lies higher) and trigonal Se (space group P3_121).", "Magnetism: no moments.", "r²SCAN had relaxed the crystal to 27.00 Å³ per atom.", "Band gap (PBE0): 2.58 eV, indirect, from a point near k = (0, 0.3, 0) to a point near k = (0.45, 0, −0.85). The least direct gap is 2.76 eV, at a point near k = (0.45, 0, −0.85). On this structure r²SCAN's gap is 1.59 eV, and its least direct gap is 1.74 eV. Here k is in the reciprocal axes of the conventional cell. PBE0 is meant for wide gaps. In our tests, those that it put under 5 eV were 0.5 eV too wide on average, though ZnO's and AgCl's were a little too narrow."]}, "run_times": {"this_calculation": ["r²SCAN single point, 3 runs (20 atoms): from 12 s (72 k-points) to 18 s (24 k-points, spin-polarised) on 16 vCPUs, summing to 47 s.", "r²SCAN single point, 2 runs (20 atoms): 8 s (12 k-points) and 21 s (24 k-points, spin-polarised) on 4 vCPUs (AMD EPYC).", "r²SCAN relaxation, 4 runs (20 atoms): from 12 s (72 k-points, 2 steps) to 51 s (24 k-points, 9 steps) on 16 vCPUs (AMD EPYC), summing to 93 s.", "PBE0 relaxation (20 atoms, 12 k-points, 9 steps): 3.1 min on 16 vCPUs (Intel Xeon).", "r²SCAN single point with band energies, 3 runs (20 atoms, 24 k-points): from 8 s (bands at 20 k-points) to 16 s (bands at 55 k-points) on 16 vCPUs (Intel Xeon), summing to 38 s.", "PBE0 single point with band energies (20 atoms, 24 k-points, bands at 6 k-points): 41 s on 32 vCPUs (AMD EPYC).", "Together these used 2.0 vCPU-hours."]}}